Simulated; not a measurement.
{"formula": "YMnInSe3", "space_group": "Cmcm", "property": "relaxed structure and formation energy", "method": {"name": "r²SCAN+rVV10", "program": "dft", "known_error": "On compounds with a large volume per atom in our tests, it missed measured formation enthalpies by 0.06 eV per atom and volumes by 1.7% on average. Its competing phases and elements may have used any of our builds. Put on one zero, their energies agreed within 0.13 meV per atom in nine of ten, but about one magnetic run in fifty ended in another state."}, "notes": ["A learned potential took the relaxation's first steps, and DFT finished it. No distortion of lower symmetry was looked for, except any that an order of spins or orbitals brings, so the crystal may be unstable against one.", "The hull is built from a list of measured and predicted phases of these elements, in the same method. Most of those were relaxed by a learned potential and then loosely by DFT, which in a few left the potential's cell as it was.", "In our tests the cohesive energies of 22 transition metals missed by 0.4 eV per atom on average, and a compound carries its elements' errors in proportion.", "A label such as Se1 counts that element's sites, in the structure's order.", "Our list of phases has no other structure of this formula, so none was compared.", "Its gap is called direct or indirect in the zone of the magnetic cell, which is twice as large as the crystal's primitive cell and folds its bands.", "Without a U, the gap in r²SCAN+rVV10 of a compound with moments on an open d shell can be several times too narrow.", "r²SCAN+rVV10 can choose the wrong magnetic order, or give one to a crystal that really has none."], "structure": {"cell": {"a": 4.108, "b": 14.077, "c": 10.986}, "sites": [["Y", "4a", 0, 0, 0], ["Mn", "4c", 0, 0.4548, 0.25], ["In", "4c", 0, 0.7464, 0.25], ["Se", "4c", 0, 0.063, 0.25], ["Se", "8f", 0, 0.3651, 0.0561]], "relaxed_in": "r²SCAN+rVV10", "before_relaxation": {"source": "a calculated one from the Alexandria database", "space_group": "Cmcm", "cell": {"a": 4.151, "b": 14.544, "c": 11.052}, "sites": [["Y", "4a", 0, 0, 0], ["Mn", "4c", 0, 0.4607, 0.25], ["In", "4c", 0, 0.7521, 0.25], ["Se", "4c", 0, 0.0659, 0.25], ["Se", "8f", 0, 0.3695, 0.0601]]}}, "values": {"formation_energy_eV_per_atom": -1.269, "energy_above_hull_meV_per_atom": 64, "cohesive_energy_eV_per_atom": 4.36, "band_gap_eV": 1.48, "gap_is_direct": false, "least_direct_gap_eV": 1.58, "density_g_per_cm3": 5.18, "volume_Å3_per_atom": 26.47, "magnetic_order": "antiferromagnetic", "kind_of_order_is_decided_in_this_method": true, "net_moment_μB_per_formula_unit": 0.0, "dimensions_of_bonding": 3, "is_polar": false, "nearest_neighbours_Å": {"Mn–Se": 2.48, "Y–Se": 2.86, "In–Se": 3.3}, "neighbours": {"Y": "6 Se (4 at 2.86 and 2 at 2.89 Å) [YSe₆ octahedron]", "Mn": "4 Se (2 at 2.48 and 2 at 2.56 Å), 4 Y at 3.49 Å and 2 In at 3.58 Å [MnSe₄ tetrahedron, angles 107 to 119°]", "In": "8 Se (2 at 3.30, 4 at 3.40 and 2 at 3.71 Å) and 2 Mn at 3.58 Å", "Se1": "2 Mn at 2.56 Å (107° apart), 2 Y at 2.89 Å and 2 In at 3.30 Å", "Se2": "1 Mn at 2.48 Å, 2 Y at 2.86 Å and 3 In (2 at 3.40 and 1 at 3.71 Å)"}, "lowest_mixture_of_other_formulas": [{"formula": "Y2Se3", "space_group": "Fddd", "share_of_atoms": 0.417, "formation_energy_eV_per_atom": -2.192, "structure_is_from": "the Materials Project"}, {"formula": "MnSe", "space_group": "P6_3/mmc", "share_of_atoms": 0.333, "formation_energy_eV_per_atom": -0.93, "structure_is_from": "the Materials Project"}, {"formula": "InSe", "space_group": "R3m", "share_of_atoms": 0.167, "formation_energy_eV_per_atom": -0.654, "structure_is_from": "the Materials Project"}, {"formula": "In", "share_of_atoms": 0.083}], "energy_above_that_mixture_meV_per_atom": 64}, "notes_on_the_results": {"notes": ["Through its 6 Se, Y shares edges with 2 Y, 4 Mn and 6 In, and corners with 2 Y (Y–Se–Y 144°) and 4 In. Through its 4 Se, Mn shares edges with 4 Y and 3 In, and corners with 2 Mn (Mn–Se–Mn 107°) and 4 In. Through its 8 Se, In shares faces with 2 In, edges with 6 Y, 3 Mn and 4 In, and corners with 4 Y and 4 Mn.", "The formation energy is relative to hcp Y (ferromagnetic in r²SCAN+rVV10, unlike the real metal; the moments lower that metal by about 40 meV per Y atom), antiferromagnetic δ-Mn (lower in r²SCAN+rVV10 than its usual form), fcc In and trigonal Se."]}, "run_times": {"relaxation_and_ground_state": ["The learned potential PET-OMat, first guess at the structure, which DFT may not use (12 atoms): 12 s on 4 vCPUs (AMD EPYC).", "r²SCAN+rVV10 single point (12 atoms, 48 k-points, spin-polarised): 22 s on 4 vCPUs (AMD EPYC).", "r²SCAN+rVV10 single point, 12 runs (spin-polarised): from 8 s (12 atoms, 81 k-points, light settings) to 22 s (24 atoms, 40 k-points, light settings) on 16 vCPUs (AMD EPYC), summing to 3.4 min.", "r²SCAN+rVV10 relaxation, 4 runs (spin-polarised): from 17 s (12 atoms, 144 k-points, 2 steps) to 43 s (24 atoms, 72 k-points, 2 steps) on 16 vCPUs (AMD EPYC), summing to 2.0 min.", "r²SCAN+rVV10 single point with band energies, 4 runs (24 atoms, 72 k-points, spin-polarised): from 38 s (bands at 10 k-points) to 86 s (bands at 70 k-points) on 16 vCPUs (AMD EPYC), summing to 4.2 min.", "Together these used 2.6 vCPU-hours."]}}